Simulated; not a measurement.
{"formula": "Li2Co(SO4)2", "space_group": "P2_1/c", "property": "band gap and magnetic moments under pressure", "method": {"name": "r²SCAN+U (U = 2.3 eV on Co), from cells of slightly less and more volume with the shape and atoms relaxed, at 0 K", "program": "dft", "known_error": "In our tests of r²SCAN on nine mostly stiff crystals without moments, the gap's dE/d ln V was on average 1.0 eV from the measured one and its dE/dP 7 meV per GPa, though a soft crystal's error per GPa can be many times that, and those tests say nothing of a magnet's slopes."}, "notes": ["The remaining notes are on the crystal's structure and ground state.", "In our tests on oxides, the gap in r²SCAN with a U missed measured ones by 0.5 eV on average, and was about as often too wide as too narrow.", "r²SCAN+U can choose the wrong magnetic order, or give one to a crystal that really has none."], "caution": "Some of these results are doubtful; see the notes after them.", "structure": {"cell": {"a": 4.969, "b": 8.075, "c": 8.767, "beta": 121.43}, "sites": [["Li", "4e", 0.0057, 0.1342, 0.6008], ["Co", "2a", 0, 0, 0], ["S", "4e", 0.3377, 0.6966, 0.3022], ["O", "4e", 0.184, 0.5809, 0.1523], ["O", "4e", 0.2035, 0.6339, 0.7463], ["O", "4e", 0.2866, 0.6486, 0.4484], ["O", "4e", 0.318, 0.1997, 0.1267]], "relaxed_in": "r²SCAN+U (U = 2.3 eV on Co)", "starting_structure": "a calculated one from the Materials Project"}, "values": {"gap_slope_with_pressure_meV_per_GPa": 3.1, "gap_slope_with_log_volume_eV": -0.16, "least_direct_gap_slope_with_log_volume_eV": 0.03, "log_moment_slope_with_log_volume": 0.0, "hydrostatic_bulk_modulus_GPa": 53.9}, "ground_state": {"method": "r²SCAN+U", "program": "dft", "energy_above_hull_meV_per_atom": 0, "band_gap_eV": 3.79, "magnetic_order": "antiferromagnetic"}, "notes_on_the_results": {"notes": ["With 2% less and more volume (steps of 0.02 in ln V), and the shape and atoms relaxed, in the same magnetic order, the pressure changes by +1.13 and −1.03 GPa, which is a bulk modulus of 53.9 GPa. Each 1% of volume changes a by 0.22%, b by 0.32% and c by 0.40%, and the angles too.", "The r²SCAN+U gap changes by +2 meV when squeezed and by −5 meV when stretched, so dE/d ln V is −0.16 eV and dE/dP is 3.1 meV per GPa. The two sides differ, so that slope is rough.", "The least direct gap changes by −2 meV when squeezed and by −1 meV when stretched, so its dE/d ln V is 0.03 eV and its dE/dP is −0.5 meV per GPa. The two sides differ, so that slope is rough.", "The integral of the spin density's size, which is 0.23 μB per atom, changes by +0.01% when squeezed and by −0.01% when stretched, so d ln m/d ln V is 0.00.", "A slope of under 1 eV in the volume is within the method's error, so even its sign is unsure."]}, "run_times": {"this_property": ["r²SCAN+U relaxation in a fixed cell, 7 runs (26 atoms, 144 k-points, spin-polarised): from 74 s (2 steps) to 5.0 min (7 steps) on 16 vCPUs (AMD EPYC), summing to 17 min.", "r²SCAN+U single point with band energies, 3 runs (26 atoms, 144 k-points, bands at 74 k-points, spin-polarised): 43 to 74 s each on 16 vCPUs (AMD EPYC), summing to 3.1 min.", "Together these used 5.2 vCPU-hours."]}}